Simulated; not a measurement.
{"formula": "Ni2PtCu5", "space_group": "I4/mmm", "property": "orbital make-up of the electronic states", "method": {"name": "r²SCAN, with Löwdin's projections of the states", "program": "our DFT code", "known_error": "In our tests on 61 crystals, our DFT code and VASP agreed within 0.05 eV on a centre and 1 point on a share nine times in ten, but another choice of orbitals often changes a share by 10 to 60% of itself, and typically moves a centre by 0.1 eV, or by 0.3 for an early metal's d and 0.7 for a metal's p."}, "notes": ["Our DFT code projects the states on free atoms' orbitals, made orthogonal by Löwdin's method, and our own script averages over energy, so counts and shares are approximate.", "A shell's centre is the mean energy of the middle 80% of its filled states, over all its element's atoms, and its marks are the means around their 10% and 90% points. Its count includes its share of the bonds, so a formally empty shell has one too.", "Energies are from the Fermi level, and states are counted down to −12 eV. A shell may have gaps between its marks, so its centre is a mean and needn't be a level. Weight in a distant band can pull a mark far out, and the centre too.", "Densities of states are of both spins, and are converged to about 5%, except beside narrow peaks and in dips. Those at the Fermi level are averaged over about 0.1 eV, so beside a steep edge they take in its tail.", "The rest of the states lies in shells that aren't named, such as most elements' outer s, or in no orbital, as between the atoms. Most metals' empty p shells aren't projected on, so their neighbours' counts and shares take in part of that weight.", "These states are calculated without spin–orbit coupling, which would split Pt 5d."], "caution": "The crystal's structure or ground state is in some doubt; see the notes after the results.", "structure": {"cell": {"a": 3.63, "c": 14.216}, "sites": [["Ni", "4e", 0, 0, 0.2495], ["Pt", "2a", 0, 0, 0], ["Cu", "2b", 0, 0, 0.5], ["Cu", "8g", 0, 0.5, 0.1315]], "relaxed_in": "r²SCAN", "starting_structure": "a calculated one from the Alexandria database"}, "values": {"filled_shells": {"Ni 3d": {"electrons_per_atom": 8.9, "centre_eV": -1.39, "lower_mark_eV": -3.5, "upper_mark_eV": -0.3}, "Pt 5d": {"electrons_per_atom": 9.3, "centre_eV": -3.26, "lower_mark_eV": -5.4, "upper_mark_eV": -0.9}, "Cu 3d": {"electrons_per_atom": 9.8, "centre_eV": -2.7, "lower_mark_eV": -4.4, "upper_mark_eV": -1.1}}, "states_at_the_fermi_level_per_eV_per_atom": 0.5, "mean_states_per_eV_per_atom_in_ranges_from_the_fermi_level": {"−1.5 to 0 eV": 1.88, "−0.3 to 0 eV": 1.19, "0 to 0.3 eV": 0.39, "0 to 1.5 eV": 0.31}, "shares_at_the_fermi_level_percent": {"Ni 3d": 48, "Cu 3d": 21, "Pt 5d": 6, "the rest": 24}, "states_at_the_fermi_level_per_eV_per_atom_of_its_element": {"Ni 3d": 0.97, "Pt 5d": 0.25, "Cu 3d": 0.17}}, "ground_state": {"method": "r²SCAN", "program": "our DFT code", "energy_above_hull_meV_per_atom": 56, "magnetic_order": "ferromagnetic", "kind_of_order_is_decided_in_this_method": false}, "notes_on_the_results": {"notes": ["Within 1.5 eV of the Fermi level the density of states, per eV and atom and averaged over about 0.1 eV, is highest (2.37) at −1.30 eV. Within 1.5 eV of the Fermi level it is lowest (0.26) at +1.00 eV.", "The remaining notes are on the crystal's structure and ground state.", "The magnetic order is undecided, since the lowest states are too close to rank with confidence. DFT often gives a metal weak moments that the real one lacks, so this one's may not be real."]}, "run_times": {"this_property": ["Our DFT code, r²SCAN single point with density of states (8 atoms, 10×10×10 k-mesh, 19×19×19 k-mesh for the density of states, spin-polarised): 53 s on 16 vCPUs (AMD EPYC)."]}}